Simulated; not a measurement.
{"formula": "Li5InO4", "space_group": "P2/m", "property": "spin–orbit splittings at the band edges", "method": {"name": "r²SCAN with spin–orbit coupling", "program": "dft", "known_error": "In our tests on 11 semiconductors with no atom heavier than tellurium, r²SCAN's split-off energies were typically 5% under the measured ones (in Carrier and Wei, arXiv:cond-mat/0403409), while its gaps are usually too narrow, and its spin splittings have had only one test against measurement (Sakano et al., arXiv:1205.3005)."}, "notes": ["The bands, and so the gap, were made self-consistent with spin–orbit coupling, with no atom moved.", "The crystal has an inversion, which with time reversal keeps every level twofold, so no band's spins are split.", "Coordinates of k are in the reciprocal axes of the conventional cell.", "The remaining notes are on the crystal's structure and ground state.", "The gap in r²SCAN is typically 20 to 30% too narrow, by our tests."], "structure": {"cell": {"a": 5.213, "b": 3.231, "c": 5.413, "beta": 92.04}, "sites": [["Li", "1a", 0, 0, 0], ["Li", "2m", 0.3833, 0, 0.6803], ["Li", "2n", 0.3507, 0.5, 0.1493], ["In", "1f", 0, 0.5, 0.5], ["O", "2m", 0.2362, 0, 0.3316], ["O", "2n", 0.26, 0.5, 0.8165]], "relaxed_in": "r²SCAN", "starting_structure": "a guess, made by putting other elements into another crystal's structure, and relaxing or resizing it with learned potentials"}, "values": {"r²SCAN_gap_without_the_coupling_eV": 4.02, "r²SCAN_gap_with_the_coupling_eV": 4.02, "valence_top_at": "zone-boundary point k = (0, 0, 0.5)", "conduction_bottom_at": "Γ", "valence_spin_splitting_meV": 0, "valence_spin_splitting_coefficient_α_eV_Å": 0, "conduction_spin_splitting_meV": 0, "conduction_spin_splitting_coefficient_α_eV_Å": 0}, "ground_state": {"method": "r²SCAN", "program": "dft", "energy_above_hull_meV_per_atom": 4, "magnetic_order": "none"}, "notes_on_the_results": {"notes": ["Without the coupling, neither edge is a threefold level that lies clear of the other bands, so no split-off energy is given."]}, "run_times": {"this_property": ["r²SCAN+SOC single point with band energies (10 atoms, 90 k-points, with a search for the band edges over many further k-points): 7 s on 16 vCPUs (Intel Xeon)."]}}